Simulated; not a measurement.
{"formula": "Zr4NbC5", "space_group": "I4/mmm", "property": "phonon spectrum", "method": {"name": "harmonic phonons by finite displacements in r²SCAN", "program": "The DFT code for the forces and phonopy 4.13 for the interpolation, with our own scripts for the force constants and sums", "known_error": "In our tests on crystals that r²SCAN makes metals without moments, the entropy at 298 K was typically 2% from the measured one and at worst 13% too low (13 crystals), the highest optical frequency at Γ, without any longitudinal shift, typically 4% and at worst 14% (14), and the zone's boundary wasn't tested."}, "notes": ["The force constants are from frozen waves at 14 distinct wavevectors, on a superlattice that is at least 19 Å across.", "The electrons are smeared by 0.15 eV, which weakens any anomaly that comes from the Fermi surface.", "The sums over the modes are given whether or not the crystal survives to each temperature, and leave out anharmonicity, thermal expansion and the electrons' part.", "The k-points can move a metal's low modes far: in our tests a denser mesh raised one by half in one metal, and made a large imaginary one real in another.", "An instability that the Fermi surface causes between the calculated wavevectors could be missed, as could a weak one to a uniform strain.", "The Debye temperature is that of a Debye spectrum with the same mean frequency, and can lie far from the usual one, which rests on the sound waves.", "The dispersion's lines are in the reciprocal axes of the conventional cell, and run from Γ up to the wave that doubles the primitive cell. A point with * is interpolated, which is least sure for the lowest branches, and can make a real mode imaginary.", "Wavevectors q are in the reciprocal axes of the conventional cell."], "structure": {"cell": {"a": 3.3, "c": 23.276}, "sites": [["Zr", "4e", 0, 0, 0.1995], ["Zr", "4e", 0, 0, 0.4015], ["Nb", "2a", 0, 0, 0], ["C", "2b", 0, 0, 0.5], ["C", "4e", 0, 0, 0.0963], ["C", "4e", 0, 0, 0.3007]], "relaxed_in": "r²SCAN", "starting_structure": "a calculated one, made by putting other elements into a structure from the Materials Project or the Crystallography Open Database and relaxing it with the learned potential PET-OMat"}, "values": {"has_imaginary_modes": false, "highest_frequency_cm-1": 693, "optical_frequencies_at_gamma_cm-1": [126, 126, 131, 131, 182, 196, 203, 203, 205, 205, 248, 256, 381, 381, 446, 457, 457, 458, 458, 485, 485, 496, 496, 546, 554, 573, 643], "frequencies_at_zone_boundary_cm-1": {"q = (0, 0, 1)": [68, 68, 71, 71, 108, 114, 176, 176, 176, 176, 210, 210, 230, 240, 256, 382, 382, 425, 459, 459, 463, 463, 487, 487, 488, 499, 499, 563, 594, 648], "q = (1/2, 0, 1/2)": [109, 139, 166, 181, 183, 186, 186, 188, 193, 204, 253, 294, 313, 321, 333, 466, 484, 489, 513, 514, 546, 546, 559, 569, 587, 595, 648, 667, 671, 693], "q = (1/2, 1/2, 0)": [145, 148, 206, 211, 220, 225, 228, 239, 240, 242, 243, 258, 258, 267, 268, 441, 443, 464, 484, 503, 515, 526, 527, 537, 544, 550, 554, 559, 567, 646]}, "dispersion_cm-1": {"(ζ, 0, 0)": {"ζ = 0": [0, 0, 0, 126, 126, 131, 131, 182, 196, 203, 203, 205, 205, 248, 256, 381, 381, 446, 457, 457, 458, 458, 485, 485, 496, 496, 546, 554, 573, 643], "ζ = 1/2*": [109, 139, 166, 181, 183, 185, 186, 189, 192, 204, 253, 295, 309, 326, 331, 466, 484, 489, 514, 514, 546, 546, 559, 569, 587, 595, 649, 664, 675, 693], "ζ = 1": [68, 68, 71, 71, 108, 114, 176, 176, 176, 176, 210, 210, 230, 240, 256, 382, 382, 425, 459, 459, 463, 463, 487, 487, 488, 499, 499, 563, 594, 648]}, "(ζ, ζ, 0)": {"ζ = 0": [0, 0, 0, 126, 126, 131, 131, 182, 196, 203, 203, 205, 205, 248, 256, 381, 381, 446, 457, 457, 458, 458, 485, 485, 496, 496, 546, 554, 573, 643], "ζ = 1/4*": [103, 142, 154, 161, 174, 191, 193, 209, 222, 224, 239, 257, 274, 276, 278, 398, 446, 476, 495, 514, 517, 529, 532, 534, 556, 585, 619, 622, 632, 660], "ζ = 1/2": [145, 148, 206, 211, 220, 225, 228, 239, 240, 242, 243, 258, 258, 267, 268, 441, 443, 464, 484, 503, 515, 526, 527, 537, 544, 550, 554, 559, 567, 646]}, "(0, 0, ζ)": {"ζ = 0": [0, 0, 0, 126, 126, 131, 131, 182, 196, 203, 203, 205, 205, 248, 256, 381, 381, 446, 457, 457, 458, 458, 485, 485, 496, 496, 546, 554, 573, 643], "ζ = 1/2*": [37, 37, 62, 99, 99, 151, 155, 155, 192, 192, 209, 209, 218, 244, 257, 382, 382, 437, 457, 457, 461, 461, 486, 486, 497, 497, 507, 567, 582, 648], "ζ = 1": [68, 68, 71, 71, 108, 114, 176, 176, 176, 176, 210, 210, 230, 240, 256, 382, 382, 425, 459, 459, 463, 463, 487, 487, 488, 499, 499, 563, 594, 648]}}, "density_of_states": {"bin_width_cm-1": 40, "percent_of_modes": [0, 0, 4, 7, 11, 13, 9, 5, 0, 1, 2, 8, 10, 12, 7, 5, 5, 0]}, "mean_frequency_cm-1": 371, "mean_frequency_by_element_cm-1": {"Zr": 221, "Nb": 168, "C": 533}, "debye_temperature_of_the_mean_frequency_K": 713, "widest_gap_cm-1": 48, "branch_groups": [{"branches": 15, "range_cm-1": [0, 333], "kinetic_energy_percent": {"Zr": 79, "Nb": 20}}, {"branches": 15, "range_cm-1": [381, 693], "kinetic_energy_percent": {"C": 99}}], "zero_point_energy_meV_per_atom": 69.1, "vibrational_free_energy_meV_per_atom": {"50 K": 69, "100 K": 68, "200 K": 61, "298 K": 46, "600 K": -33, "1000 K": -194}, "vibrational_entropy_J_per_K_mol_atoms": {"50 K": 0.6, "100 K": 3.4, "200 K": 10.7, "298 K": 17.4, "600 K": 32.2, "1000 K": 44.4}, "isochoric_heat_capacity_J_per_K_mol_atoms": {"50 K": 1.8, "100 K": 6.8, "200 K": 14.5, "298 K": 18.8, "600 K": 23.1, "1000 K": 24.2}, "isochoric_specific_heat_at_298_K_J_per_g_K": 0.363, "mean_on_site_force_constant_N_per_m": {"Zr": 283, "Nb": 178, "C": 205}, "rms_displacement_along_one_axis_at_298_K_Å": {"Zr": 0.048, "Nb": 0.064, "C": 0.06}, "rms_displacement_along_one_axis_at_0_K_Å": {"Zr": 0.03, "Nb": 0.035, "C": 0.052}, "rms_displacement_by_axis_at_298_K_Å": {"Zr": {"c": 0.049, "perpendicular to c": 0.048}, "Nb": {"c": 0.052, "perpendicular to c": 0.069}, "C": {"c": 0.06, "perpendicular to c": 0.061}}}, "ground_state": {"method": "r²SCAN", "program": "dft", "energy_above_hull_meV_per_atom": 17, "magnetic_order": "none"}, "notes_on_the_results": {"notes": ["The zone's boundary is listed only where a wave doubles the cell. The softest mode there has 53% of its kinetic energy on Zr and 37% on Nb, and moves the atoms mostly perpendicular to c. Nb moves furthest."]}, "run_times": {"this_property": ["r²SCAN single point (10 atoms, 1,152 k-points): 50 s on 4 vCPUs (Intel Xeon).", "r²SCAN single point, 116 runs: from 20 s (10 atoms, 1,152 k-points) to 13 min (60 atoms, 192 k-points) on 16 vCPUs, summing to 7.6 h.", "phonopy, phonon spectrum and thermal properties from given force constants (10 atoms): 2 s on 4 vCPUs (Intel Xeon).", "phonopy, phonon density of states from given force constants (10 atoms): 3 s on 4 vCPUs (Intel Xeon).", "phonopy, phonon dispersion from given force constants (10 atoms): 2 s on 4 vCPUs (Intel Xeon).", "Together these used 122 vCPU-hours."]}}